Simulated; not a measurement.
{"formula": "C2H2ClN3", "space_group": "Pca2_1", "property": "relaxed structure and formation energy", "method": {"name": "r²SCAN+rVV10", "program": "dft", "known_error": "On molecular and organic crystals with hydrogen in our tests, none with a Hubbard U, it put 14 formation energies 0.1 eV per atom below their measured enthalpies, and made volumes 5% too small, on average. Its competing phases and elements may have used any of our builds. Put on one zero, their energies agreed within 0.13 meV per atom in nine of ten, but about one magnetic run in fifty ended in another state."}, "notes": ["The hull is built from a list of measured and predicted phases of these elements, in the same method. Most of those were relaxed by a learned potential and then loosely by DFT, which in a few left the potential's cell as it was.", "The formation energy leaves out zero-point energy, which matters with so much hydrogen, and in our tests those of compounds rich in N–H bonds lay 0.06 to 0.19 eV per atom below their measured enthalpies.", "The cohesive energy is relative to free atoms, and not to free molecules.", "An organic compound can lie far above the hull and still keep, since its bonds change only over high barriers.", "The groups are judged by their atoms' distances, and leave out bonds to metals.", "A label such as C1 counts that element's sites, in the structure's order.", "The formation energy is relative to graphite, H₂ molecules, N₂ molecules and Cl₂ molecules.", "Our list of phases has no other structure of this formula, so none was compared.", "In a crystal of molecules, the gap in r²SCAN+rVV10 was typically 35 to 45% narrower than by G₀W₀ in our tests."], "values": {"formation_energy_eV_per_atom": -0.039, "energy_above_hull_meV_per_atom": 265, "cohesive_energy_eV_per_atom": 4.51, "band_gap_eV": 4.97, "gap_is_direct": false, "least_direct_gap_eV": 5.05, "density_g_per_cm3": 1.84, "volume_Å3_per_atom": 11.65, "magnetic_order": "none", "covalent_groups_of_non_metals_per_formula_unit": {"C2H2ClN3": 1}, "dimensions_of_bonding": 0, "is_polar": true, "nearest_neighbours_Å": {"H–N": 1.04, "C–H": 1.08, "C–N": 1.32, "C–Cl": 1.7}, "neighbours": {"C1": "2 N at 1.32 and 1.35 Å (115° apart) and 1 Cl at 1.70 Å", "C2": "1 H at 1.08 Å and 2 N at 1.33 Å (N–C–N 110°)", "H1": "1 C at 1.08 Å", "H2": "1 N at 1.04 Å, facing 1 N at 1.79 Å (N–H···N 167°)", "N1": "1 C at 1.32 Å and 1 N at 1.35 Å (C–N–N 102°)", "N2": "1 H at 1.04 Å, 1 C at 1.33 Å and 1 N at 1.35 Å (C–N–N 110°)", "N3": "2 C at 1.33 and 1.35 Å (102° apart)", "Cl": "1 C at 1.70 Å"}, "lowest_mixture_of_other_formulas": [{"formula": "NH4Cl", "space_group": "P-43m", "share_of_atoms": 0.375, "formation_energy_eV_per_atom": -0.706, "structure_is_from": "the Materials Project"}, {"formula": "N2", "space_group": "P4_2/mnm", "share_of_atoms": 0.312, "formation_energy_eV_per_atom": -0.047, "structure_is_from": "the Materials Project"}, {"formula": "C", "share_of_atoms": 0.229}, {"formula": "C2Cl6", "space_group": "Pnma", "share_of_atoms": 0.083, "formation_energy_eV_per_atom": -0.301, "structure_is_from": "the Materials Project"}], "energy_above_that_mixture_meV_per_atom": 265}, "measured": ["The calculation began from the structure of COD 7051153 (doi:10.1039/b103405g).", "Measured: volume 12.58 Å³/atom (296 K, diffraction)."], "structure": {"cell": {"a": 10.637, "b": 3.585, "c": 9.777}, "sites": [["C", "4a", 0.1307, 0.2352, 0], ["C", "4a", 0.2113, 0.0101, 0.403], ["H", "4a", 0.1202, 0.8928, 0.379], ["H", "4a", 0.2093, 0.0784, 0.703], ["N", "4a", 0.0994, 0.2458, 0.8696], ["N", "4a", 0.2028, 0.0987, 0.8093], ["N", "4a", 0.2455, 0.0923, 0.0272], ["Cl", "4a", 0.0341, 0.395, 0.1257]], "relaxed_in": "r²SCAN+rVV10", "before_relaxation": {"source": "a measured one from the Crystallography Open Database", "space_group": "Pca2_1", "cell": {"a": 10.849, "b": 3.762, "c": 9.863}, "sites": [["C", "4a", 0.1299, 0.2365, 0], ["C", "4a", 0.2155, 0.0226, 0.4062], ["H", "4a", 0.1384, 0.9319, 0.394], ["H", "4a", 0.2152, 0.0861, 0.7231], ["N", "4a", 0.0992, 0.2466, 0.8713], ["N", "4a", 0.2024, 0.1045, 0.8131], ["N", "4a", 0.2424, 0.1032, 0.029], ["Cl", "4a", 0.0338, 0.39, 0.1238]]}}, "notes_on_the_results": {"notes": ["DFT reaches this structure both by itself and after a learned potential has taken the relaxation's first steps. No distortion of lower symmetry was looked for, except any that an order of spins or orbitals brings, so the crystal may be unstable against one.", "Its volume ends 7% smaller than in the measured structure from which it began. The calculation leaves out thermal and zero-point expansion.", "The strongest bonds, judged by their lengths, form separate C₂H₂N₃Cl groups, and the shortest contact between those is H–N at 1.79 Å. Between atoms other than H it is N–N at 2.81 Å.", "The relaxed crystal is itself among the listed phases, and the Materials Project or the COD lists a sample in its space group.", "No moments survive from a start with parallel spins.", "The band gap is indirect, from Γ to the zone-boundary point k = (0, 0.5, 0). The least direct gap lies at the zone-boundary point k = (0, 0.5, 0). Here k is in the reciprocal axes of the conventional cell."]}, "run_times": {"relaxation_and_ground_state": ["The learned potential PET-MAD, first guess at the structure, which DFT may not use (32 atoms): 14 s on 4 vCPUs (Intel Xeon).", "r²SCAN+rVV10 single point, 2 runs (32 atoms, 24 k-points, spin-polarised): 5 to 11 s each on 16 vCPUs (AMD EPYC).", "r²SCAN+rVV10 relaxation, 4 runs (32 atoms): from 11 s (108 k-points, 2 steps) to 22 s (24 k-points, 12 steps) on 16 vCPUs (AMD EPYC), summing to 61 s.", "r²SCAN+rVV10 single point with band energies, 2 runs (32 atoms, 32 k-points): 10 s (bands at 8 k-points) and 17 s (bands at 66 k-points) on 16 vCPUs (AMD EPYC).", "Together these used 29 vCPU-minutes."]}}